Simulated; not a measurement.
{"formula": "La3CoAlS7", "space_group": "P6_3", "property": "a calculation that gave no result", "of": {"calculation": "the dielectric response"}, "method": {"name": "the dielectric response, for the crystal as relaxed in r²SCAN", "program": "dft"}, "notes": ["Perturbation theory here doesn't take r²SCAN with spin. So this calculation moves atoms for the vibrations and the Born charges, and takes the electronic permittivity from HSE06, or failing that from PBEsol. It also repeats the whole in PBEsol, for comparison.", "The remaining notes are on the crystal's structure and ground state.", "r²SCAN can choose the wrong magnetic order, or give one to a crystal that really has none."], "caution": "The crystal's structure or ground state is in some doubt; see the notes after the results.", "structure": {"cell": {"a": 10.153, "c": 6.127}, "sites": [["La", "6c", 0.1438, 0.3742, 0], ["Co", "2a", 0, 0, 0.292], ["Al", "2b", "1/3", "2/3", 0.4225], ["S", "2b", "1/3", "2/3", 0.7845], ["S", "6c", 0.0891, 0.2271, 0.5612], ["S", "6c", 0.1003, 0.5792, 0.2786]], "relaxed_in": "r²SCAN", "starting_structure": "a calculated one from the Materials Project"}, "ground_state": {"method": "r²SCAN", "program": "dft", "energy_above_hull_meV_per_atom": 7, "magnetic_order": "antiferromagnetic"}, "notes_on_the_results": {"notes": ["The electrons did not reach self-consistency.", "The remaining notes are on the crystal's structure and ground state.", "In its magnetic order, a distortion shifts atoms by up to 0.04 Å, which is averaged out in the structure that is given.", "Without a U, the gap in r²SCAN of a compound with moments on an open d shell can be several times too narrow."]}, "run_times": {"this_calculation": ["r²SCAN single point with Berry-phase polarisation, 29 runs (48 atoms, 48 k-points, spin-polarised): 5.5 to 36 min each on 16 vCPUs (AMD EPYC), summing to 14 h.", "r²SCAN single point with Berry-phase polarisation, with its SCF unconverged, 18 runs (48 atoms, 48 k-points, spin-polarised): 18 to 39 min each on 16 vCPUs (AMD EPYC), summing to 7.6 h.", "Together these used 339 vCPU-hours."]}}